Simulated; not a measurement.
{"formula": "CsYVS4", "space_group": "P2_1/m", "property": "relaxed structure and formation energy", "method": {"name": "r²SCAN+rVV10", "program": "dft"}, "notes": ["A learned potential took the relaxation's first steps, and DFT finished it. No distortion of lower symmetry was looked for, except any that an order of spins or orbitals brings, so the crystal may be unstable against one.", "The hull is built from a list of measured and predicted phases of these elements, in the same method. Most of those were relaxed by a learned potential and then loosely by DFT, which in a few left the potential's cell as it was.", "In our tests the cohesive energies of 22 transition metals missed by 0.4 eV per atom on average, and a compound carries its elements' errors in proportion.", "A label such as S1 counts that element's sites, in the structure's order.", "Our list of phases has no other structure of this formula, so none was compared.", "Without a U, the gap in r²SCAN+rVV10 of a compound with moments on an open d shell can be several times too narrow.", "r²SCAN+rVV10 can choose the wrong magnetic order, or give one to a crystal that really has none."], "caution": "Some of these results are doubtful; see the notes after them.", "structure": {"cell": {"a": 6.483, "b": 6.72, "c": 9.313, "beta": 108.83}, "sites": [["Cs", "2e", 0.2518, 0.25, 0.4449], ["Y", "2e", 0.2888, 0.25, 0.9574], ["V", "2e", 0.7385, 0.25, 0.8426], ["S", "2e", 0.9261, 0.25, 0.6877], ["S", "2e", 0.9417, 0.25, 0.0755], ["S", "4f", 0.5046, 0.5022, 0.1926]], "relaxed_in": "r²SCAN+rVV10", "before_relaxation": {"source": "a calculated one from the Alexandria database", "space_group": "P2_1/m", "cell": {"a": 6.553, "b": 6.808, "c": 9.476, "beta": 108.26}, "sites": [["Cs", "2e", 0.2411, 0.25, 0.4418], ["Y", "2e", 0.2885, 0.25, 0.9574], ["V", "2e", 0.7407, 0.25, 0.8453], ["S", "2e", 0.935, 0.25, 0.6949], ["S", "2e", 0.9446, 0.25, 0.0738], ["S", "4f", 0.4977, 0.5034, 0.1885]]}}, "values": {"formation_energy_eV_per_atom": -1.658, "energy_above_hull_meV_per_atom": 65, "cohesive_energy_eV_per_atom": 4.85, "band_gap_eV": 0.4, "gap_is_direct": false, "least_direct_gap_eV": 0.46, "density_g_per_cm3": 3.47, "volume_Å3_per_atom": 27.43, "magnetic_order": "ferromagnetic", "kind_of_order_is_decided_in_this_method": false, "net_moment_μB_per_formula_unit": 1.0, "dimensions_of_bonding": 3, "is_polar": false, "nearest_neighbours_Å": {"V–S": 2.14, "Y–S": 2.77, "Cs–S": 3.38}, "neighbours": {"Cs": "9 S (8 at 3.38 to 3.68 and 1 at 4.22 Å) and 1 V at 4.02 Å [2 more S at 4.95 Å]", "Y": "8 S (6 at 2.77 to 2.83 and 2 at 3.65 Å) and 2 V at 3.38 and 3.41 Å [1 more S at 4.02 Å]", "V": "4 S (1 at 2.14, 1 at 2.17 and 2 at 2.24 Å) and 2 Y at 3.38 and 3.41 Å [VS₄ tetrahedron, angles 96 to 115°]", "S1": "1 V at 2.17 Å, 1 Y at 2.83 Å and 4 Cs (1 at 3.56, 2 at 3.64 and 1 at 4.22 Å)", "S2": "1 V at 2.14 Å, 3 Y (1 at 2.81 and 2 at 3.65 Å) and 1 Cs at 3.38 Å", "S3": "1 V at 2.24 Å, 2 Y at 2.77 and 2.78 Å and 2 Cs at 3.64 and 3.68 Å"}, "lowest_mixture_of_other_formulas": [{"formula": "Cs3VS4", "space_group": "Pnma", "share_of_atoms": 0.381, "formation_energy_eV_per_atom": -1.453, "structure_is_from": "the Materials Project"}, {"formula": "Y2S3", "space_group": "Pnma", "share_of_atoms": 0.286, "formation_energy_eV_per_atom": -2.427, "structure_is_from": "the Materials Project"}, {"formula": "V5S8", "space_group": "C2/m", "share_of_atoms": 0.248, "formation_energy_eV_per_atom": -1.218, "structure_is_from": "the Materials Project"}, {"formula": "YS2", "space_group": "P2_1/c", "share_of_atoms": 0.086, "formation_energy_eV_per_atom": -2.037, "structure_is_by_analogy": true}], "energy_above_that_mixture_meV_per_atom": 65}, "notes_on_the_results": {"notes": ["Through its 8 S, Y shares edges with 4 Y and 4 V, and corners with 2 Y. Through its 4 S, V shares edges with 4 Y. That count leaves out Cs.", "The formation energy is relative to bcc Cs, hcp Y (ferromagnetic in r²SCAN+rVV10, unlike the real metal; the moments lower that metal by about 40 meV per Y atom), bcc V and orthorhombic S₈.", "The Y₂S₃ in the mixture lies 10 meV per atom below a measured form, which is in space group P2_1/m (COD 4030479).", "The magnetic order is undecided, since the lowest states are too close to rank with confidence.", "The band gap is indirect, from a point near k = (0.5, 0.36, −0.02) to a point near k = (0.21, 0.29, 0.18). At their nearest, the two edges' k-points lie 0.29 Å⁻¹ apart. Both edges of the gap belong to the majority spin. The least direct gap within one spin lies at a point near k = (0.46, 0.34, 0.15). Here k is in the reciprocal axes of the conventional cell."], "on_the_method": {"known_error": "On compounds with a large volume per atom in our tests, it missed measured formation enthalpies by 0.06 eV per atom and volumes by 1.7% on average. Its competing phases and elements may have used any of our builds. Put on one zero, their energies agreed within 0.13 meV per atom in nine of ten, but about one magnetic run in fifty ended in another state."}}, "run_times": {"relaxation_and_ground_state": ["The learned potential PET-OMat, first guess at the structure, which DFT may not use (14 atoms): 8 s on 4 vCPUs (AMD EPYC).", "r²SCAN+rVV10 single point, 2 runs (14 atoms): 5 s (36 k-points, light settings) and 9 s (24 k-points, spin-polarised) on 4 vCPUs (AMD EPYC).", "r²SCAN+rVV10 single point, 19 runs (spin-polarised): from 4 s (14 atoms, 36 k-points, light settings) to 4.2 min (56 atoms, 32 k-points) on 16 vCPUs, summing to 9.3 min.", "r²SCAN+rVV10 relaxation (14 atoms, 54 k-points, spin-polarised, 6 steps): 23 s on 16 vCPUs (Intel Xeon).", "r²SCAN+rVV10 single point with band energies, 3 runs (14 atoms, 128 k-points, spin-polarised): from 10 s (bands at 30 k-points) to 42 s (bands at 130 k-points) on 16 vCPUs, summing to 64 s.", "Together these used 2.9 vCPU-hours."]}}